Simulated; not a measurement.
{"material": "amorphous SiO₂/largely crystalline HfO₂ with an oxide layer of 75% Po and 25% Ta", "family": "dipole layers between amorphous silica and largely crystalline hafnia", "design": {"dopant": "Po", "codopant": "Ta", "share": 25}, "added_cations_1e14_per_cm2": {"Po": 5.44, "Ta": 1.81}, "method": "Learned potentials made this structure. NEP89 quenched the two films, and PET-MAD relaxed them, and then, with every mass set to 25 u, melted the middle of the stack at 5000 K, held it at 3200 K for 4.5 ps, cooled it to 1400 K in 9 ps and then to 100 K, and relaxed it. r²SCAN at 500 eV (PAW, Γ point, dipole correction) then relaxed it for up to 12 steps, towards 0.12 eV/Å. Atoms tagged 0 stayed where the potentials put them, and those tagged 2 moved as one body. The undoped stacks' and crystalline oxides' values were calculated beforehand in the DFT code, with the same PAW files. A threshold shift is the vacuum step of a blank, which is the same stack with a layer of HfO₂, less this stack's.", "check_against_measurements": "This method missed its check: for six elements, differences between mean shifts were 0.32 V off, where 0.25 was allowed and predicting no change gives 0.44. That supports a large change's direction, and not its size. The other quantities are unchecked. No measured shift was compared for Po.", "limits": "There is no silicon channel, gate metal or fixed charge, and the layer was put at the interface by hand. The potentials have no explicit long-range electrostatics. PET-MAD's energies favour large dipoles more than r²SCAN's do, so it probably exaggerates differences between layers. The slab's free faces can set its gap. The melt's height is fixed by an assumed volume for each oxide, which the added thickness mostly repeats.", "note": "This is one small glass. Its step scatters from glass to glass by 0.6 to 1.2 V, depending on the layer, so only the mean of many is a prediction. A state's shares are as the DFT code divides it among the atoms, and another division would give other shares.", "zero_of_the_shifts": "The blank only adds HfO₂ to HfO₂, which should shift nothing, yet its vacuum step lies 0.26 ± 0.05 V from that of the stack with no layer, for an unknown cause. So the zero of these shifts is unsure by about that much, and those from the blank were mostly more negative than the measured ones.", "threshold_shift_of_all_cells_V": {"mean": -0.857, "standard_error": 0.063, "cells": 126, "mean_from_the_stack_with_no_layer": -0.587}, "r2SCAN": {"vacuum_step_hafnia_less_silica_eV": -0.173, "slab_gap_eV": 2.542, "highest_filled_state_shares": {"O": 0.94, "Si": 0.0, "Hf": 0.05, "Po": 0.01, "Ta": 0.01}, "lowest_empty_state_shares": {"O": 0.46, "Si": 0.02, "Hf": 0.01, "Po": 0.49, "Ta": 0.02}, "threshold_shift_V": -1.681, "largest_force_left_eV_per_angstrom": 0.23, "dopants": {"Po": {"effective_coordination_number": 3.49, "oxygen_bond_angstrom": 2.064, "share_of_its_oxygens_on_Si": 0.15, "share_of_its_oxygens_on_Hf": 0.65}, "Ta": {"effective_coordination_number": 5.3, "oxygen_bond_angstrom": 1.961, "share_of_its_oxygens_on_Si": 0.0, "share_of_its_oxygens_on_Hf": 0.83}}, "Si_O_Si_bridges": 43, "oxygens_on_one_Si": 10, "O_O_bonds": 0}, "structure_from_the_learned_potentials": {"cell_angstrom": [10.5, 10.5, 30.0], "elements": "O O O O O O O O O O Si O O Si O Si O Si Si Si O O Si O Si Si O O O O O O O O O Si Si Si Si O O O O Si Si Si Si O O O O O O Si O Si Si Si O Si Si O O O Si O O O O O O O Hf O O Hf O O O Hf Hf O Hf O Hf Hf Hf Hf O Hf O O Hf O O O Hf Hf Hf O O O O O O O O O O O O Hf Hf O Hf Hf O O O Hf O O Hf O O O O O Hf O O O O O O Hf O O Hf O O O O Hf Po O O Po Ta O O O O O O O O O Po O Po Po O Po O Ta O O O", "tags": "0000001010011001100101110011100000010111111100110101001010111010101111111112112222111122112121221122222111122212112212111111212121221221221122221111111111111111111111111", "positions_angstrom": [[5.554, 1.892, 6.391], [6.562, 4.452, 5.883], [10.26, 9.547, 7.828], [0.335, 1.472, 8.947], [4.855, 10.169, 7.755], [3.696, 0.195, 5.415], [6.689, 3.512, 12.412], [0.95, 10.071, 5.502], [2.067, 4.431, 12.866], [6.982, 8.707, 7.856], [5.445, 3.518, 6.685], [5.03, 6.282, 16.306], [8.212, 6.907, 20.909], [2.313, 3.588, 6.319], [0.058, 5.784, 8.094], [3.546, 6.976, 9.709], [1.198, 2.392, 12.015], [0.138, 5.9, 6.479], [1.889, 1.726, 8.551], [4.718, 8.002, 19.736], [4.656, 7.613, 8.66], [2.407, 6.022, 9.064], [0.633, 3.95, 12.101], [7.763, 3.657, 9.898], [2.177, 0.62, 5.875], [10.296, 10.442, 9.157], [8.686, 7.694, 13.007], [2.834, 8.257, 10.408], [5.79, 1.987, 10.436], [8.821, 9.131, 5.798], [3.919, 3.954, 6.227], [5.776, 3.847, 8.275], [0.394, 7.495, 6.13], [2.238, 0.575, 7.483], [6.264, 9.827, 5.615], [5.796, 9.595, 11.484], [7.304, 8.705, 6.243], [4.268, 1.558, 10.843], [0.832, 5.839, 9.508], [9.947, 4.069, 13.168], [8.91, 10.286, 9.988], [6.549, 5.835, 10.273], [5.566, 8.037, 11.819], [2.553, 2.825, 12.878], [7.601, 5.665, 6.325], [6.919, 4.729, 9.079], [8.559, 0.254, 11.502], [4.484, 0.086, 11.646], [7.612, 5.646, 7.948], [4.165, 6.097, 10.916], [9.173, 5.46, 5.878], [9.585, 10.45, 12.699], [2.057, 3.175, 7.866], [10.387, 9.056, 6.286], [0.893, 9.85, 10.194], [5.102, 0.3, 6.271], [5.646, 6.418, 11.499], [5.566, 8.991, 8.621], [0.521, 4.67, 10.613], [1.276, 8.441, 10.823], [7.103, 2.744, 11.069], [7.103, 7.134, 5.788], [5.132, 8.997, 14.542], [1.957, 2.213, 5.452], [6.546, 4.486, 13.684], [1.336, 4.87, 5.969], [6.082, 9.663, 9.934], [5.917, 5.822, 12.965], [2.824, 2.186, 14.294], [0.383, 7.226, 10.237], [3.09, 1.552, 9.702], [7.143, 10.17, 12.146], [4.787, 3.118, 19.22], [8.467, 9.734, 19.884], [2.727, 7.317, 14.436], [1.31, 7.244, 23.053], [7.124, 9.377, 16.86], [10.211, 4.25, 18.619], [8.31, 5.878, 24.529], [10.061, 4.579, 24.158], [4.813, 1.995, 23.056], [4.813, 5.876, 24.525], [10.146, 5.615, 20.334], [10.024, 0.96, 15.39], [9.284, 3.22, 15.022], [3.148, 1.6, 16.202], [6.559, 9.828, 24.155], [6.563, 4.582, 24.156], [1.323, 9.815, 19.894], [8.512, 3.088, 18.75], [6.559, 8.355, 22.763], [2.42, 10.189, 15.155], [1.31, 1.993, 23.057], [9.94, 7.354, 19.038], [1.309, 8.684, 24.578], [8.308, 0.626, 24.532], [6.642, 5.732, 20.414], [10.189, 0.535, 20.356], [10.058, 9.83, 24.156], [3.061, 3.105, 22.771], [10.061, 3.105, 22.77], [8.307, 8.685, 24.575], [4.814, 3.435, 24.582], [4.364, 9.551, 20.008], [1.352, 7.109, 20.969], [6.191, 7.728, 19.035], [7.906, 6.607, 17.172], [4.807, 0.626, 24.528], [10.061, 8.355, 22.766], [3.06, 8.356, 22.766], [4.734, 1.797, 20.889], [8.31, 7.243, 23.05], [2.777, 5.435, 20.48], [1.483, 1.045, 17.098], [4.81, 7.244, 23.051], [3.062, 4.579, 24.158], [3.58, 1.513, 18.618], [1.311, 5.874, 24.526], [4.806, 4.548, 20.633], [6.798, 5.131, 16.579], [8.28, 4.461, 20.27], [6.238, 4.561, 18.467], [1.39, 7.951, 19.008], [1.17, 4.498, 21.027], [8.311, 3.436, 24.582], [8.297, 1.664, 20.941], [10.058, 5.826, 22.57], [1.836, 8.738, 17.245], [8.311, 1.993, 23.058], [1.377, 5.883, 18.885], [1.31, 3.433, 24.585], [3.053, 0.577, 22.571], [9.763, 1.594, 18.809], [3.06, 5.828, 22.571], [10.056, 0.577, 22.572], [2.998, 0.623, 20.299], [4.81, 8.684, 24.579], [6.558, 0.578, 22.571], [8.271, 8.245, 18.302], [3.418, 7.274, 19.11], [1.307, 0.625, 24.53], [6.562, 5.827, 22.568], [6.563, 3.106, 22.768], [3.059, 9.831, 24.156], [3.21, 9.072, 13.673], [4.871, 0.627, 16.333], [8.169, 3.517, 16.794], [5.153, 9.137, 16.586], [1.458, 4.376, 17.592], [7.88, 4.807, 14.592], [1.973, 5.838, 16.492], [0.407, 3.639, 16.141], [1.333, 1.645, 20.921], [5.57, 4.096, 14.925], [10.402, 8.874, 14.932], [8.356, 1.827, 11.402], [4.962, 7.064, 21.028], [6.632, 1.994, 18.901], [6.751, 0.434, 20.316], [9.73, 9.457, 17.49], [10.373, 7.212, 13.748], [3.562, 5.376, 15.223], [3.857, 2.634, 11.957], [8.504, 10.442, 14.497], [7.932, 1.869, 14.314], [0.678, 9.981, 16.431], [2.922, 3.994, 18.97], [3.212, 3.594, 16.578], [1.169, 8.386, 12.441]]}, "structure_after_r2SCAN": {"cell_angstrom": [10.5, 10.5, 30.0], "elements": "O O O O O O O O O O Si O O Si O Si O Si Si Si O O Si O Si Si O O O O O O O O O Si Si Si Si O O O O Si Si Si Si O O O O O O Si O Si Si Si O Si Si O O O Si O O O O O O O Hf O O Hf O O O Hf Hf O Hf O Hf Hf Hf Hf O Hf O O Hf O O O Hf Hf Hf O O O O O O O O O O O O Hf Hf O Hf Hf O O O Hf O O Hf O O O O O Hf O O O O O O Hf O O Hf O O O O Hf Po O O Po Ta O O O O O O O O O Po O Po Po O Po O Ta O O O", "tags": "0000001010011001100101110011100000010111111100110101001010111010101111111112112222111122112121221122222111122212112212111111212121221221221122221111111111111111111111111", "positions_angstrom": [[5.554, 1.892, 6.391], [6.562, 4.452, 5.883], [10.26, 9.547, 7.828], [0.335, 1.472, 8.947], [4.855, 10.169, 7.755], [3.696, 0.195, 5.415], [6.671, 3.554, 12.369], [0.95, 10.071, 5.502], [2.031, 4.475, 12.818], [6.982, 8.707, 7.856], [5.445, 3.518, 6.685], [4.94, 6.31, 16.238], [7.957, 7.094, 20.665], [2.313, 3.588, 6.319], [0.058, 5.784, 8.094], [3.535, 6.977, 9.708], [1.188, 2.396, 12.038], [0.138, 5.9, 6.479], [1.889, 1.726, 8.551], [4.544, 8.178, 19.618], [4.656, 7.613, 8.66], [2.396, 6.027, 9.061], [0.599, 3.947, 12.084], [7.771, 3.653, 9.88], [2.177, 0.62, 5.875], [10.296, 10.442, 9.157], [8.638, 7.663, 12.96], [2.812, 8.235, 10.436], [5.769, 2.006, 10.431], [8.821, 9.131, 5.798], [3.919, 3.954, 6.227], [5.776, 3.847, 8.275], [0.394, 7.495, 6.13], [2.238, 0.575, 7.483], [6.264, 9.827, 5.615], [5.772, 9.608, 11.469], [7.304, 8.705, 6.243], [4.252, 1.577, 10.847], [0.824, 5.832, 9.506], [9.912, 4.074, 13.14], [8.903, 10.295, 9.976], [6.553, 5.84, 10.261], [5.53, 8.048, 11.767], [2.536, 2.877, 12.886], [7.601, 5.665, 6.325], [6.919, 4.729, 9.079], [8.542, 0.256, 11.492], [4.466, 0.102, 11.633], [7.612, 5.646, 7.948], [4.164, 6.08, 10.893], [9.173, 5.46, 5.878], [9.554, 10.463, 12.695], [2.057, 3.175, 7.866], [10.387, 9.056, 6.286], [0.887, 9.836, 10.19], [5.102, 0.3, 6.271], [5.639, 6.43, 11.473], [5.566, 8.991, 8.621], [0.505, 4.646, 10.586], [1.243, 8.422, 10.834], [7.09, 2.756, 11.052], [7.103, 7.134, 5.788], [5.112, 9.072, 14.421], [1.957, 2.213, 5.452], [6.526, 4.519, 13.649], [1.336, 4.87, 5.969], [6.073, 9.689, 9.922], [5.895, 5.859, 12.945], [2.817, 2.36, 14.346], [0.365, 7.209, 10.237], [3.08, 1.56, 9.706], [7.119, 10.177, 12.129], [4.62, 3.231, 19.055], [8.28, 9.866, 19.784], [2.744, 7.33, 14.418], [1.132, 7.396, 22.902], [7.159, 9.452, 16.684], [10.075, 4.328, 18.552], [8.131, 6.03, 24.378], [9.882, 4.731, 24.007], [4.634, 2.147, 22.905], [4.634, 6.027, 24.374], [10.0, 5.704, 20.235], [9.934, 0.983, 15.365], [9.207, 3.232, 15.009], [3.129, 1.637, 16.237], [6.38, 9.979, 24.004], [6.384, 4.734, 24.005], [1.17, 9.926, 19.782], [8.369, 3.149, 18.714], [6.38, 8.507, 22.612], [2.348, 10.283, 15.038], [1.131, 2.145, 22.906], [9.8, 7.374, 18.931], [1.13, 8.836, 24.427], [8.13, 0.778, 24.382], [6.484, 5.77, 20.321], [10.025, 0.624, 20.234], [9.88, 9.981, 24.005], [2.883, 3.256, 22.621], [9.882, 3.257, 22.619], [8.129, 8.836, 24.424], [4.635, 3.587, 24.432], [4.17, 9.704, 19.99], [1.184, 7.226, 20.819], [5.958, 8.115, 18.787], [7.754, 6.7, 17.14], [4.628, 0.778, 24.377], [9.882, 8.506, 22.615], [2.882, 8.508, 22.615], [4.557, 1.936, 20.736], [8.131, 7.395, 22.9], [2.618, 5.55, 20.374], [1.405, 1.119, 17.039], [4.631, 7.395, 22.9], [2.883, 4.731, 24.007], [3.491, 1.568, 18.459], [1.132, 6.026, 24.375], [4.628, 4.663, 20.485], [6.718, 5.204, 16.513], [8.139, 4.556, 20.226], [6.113, 4.676, 18.39], [1.209, 8.073, 18.873], [1.017, 4.631, 20.948], [8.133, 3.588, 24.432], [8.121, 1.814, 20.773], [9.879, 5.978, 22.42], [1.86, 8.821, 17.136], [8.132, 2.144, 22.907], [1.264, 5.98, 18.749], [1.131, 3.585, 24.435], [2.874, 0.729, 22.42], [9.608, 1.659, 18.667], [2.882, 5.98, 22.421], [9.877, 0.729, 22.422], [2.816, 0.76, 20.184], [4.631, 8.835, 24.428], [6.379, 0.729, 22.421], [8.151, 8.332, 18.301], [3.25, 7.421, 19.018], [1.129, 0.776, 24.379], [6.383, 5.979, 22.417], [6.384, 3.258, 22.618], [2.88, 9.982, 24.005], [3.17, 9.08, 13.647], [4.824, 0.597, 16.29], [8.071, 3.576, 16.742], [5.187, 9.138, 16.48], [1.324, 4.42, 17.564], [7.858, 4.87, 14.542], [1.872, 5.804, 16.367], [0.343, 3.629, 16.087], [1.142, 1.78, 20.762], [5.535, 4.125, 14.865], [10.305, 8.89, 14.914], [8.33, 1.829, 11.393], [4.877, 7.204, 20.859], [6.458, 2.099, 18.768], [6.556, 0.556, 20.187], [9.763, 9.471, 17.514], [10.297, 7.241, 13.757], [3.502, 5.358, 15.196], [3.838, 2.64, 11.971], [8.427, 10.482, 14.465], [7.846, 1.895, 14.283], [0.642, 10.042, 16.369], [2.674, 3.98, 18.974], [3.297, 3.648, 16.644], [1.102, 8.377, 12.448]]}, "run_times": ["melt and quench of 2 cells with the learned potential PET-MAD, 64 runs (169 atoms): 2,143 to 4,948 s each on 4 vCPUs (AMD EPYC, Intel Xeon).", "r²SCAN relaxation, 128 runs (169 atoms): 543 to 2,041 s each on 16 vCPUs (AMD EPYC, Intel Xeon).", "HSE06 single point, 4 runs (169 atoms): 779 to 1,603 s each on 16 vCPUs (AMD EPYC)."]}